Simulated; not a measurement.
{"material": "amorphous Al₂SiO₅", "defect": "La in place of Al", "method": "These results are calculated by density functional theory, in the hybrid HSE06 unless a key names another functional. The film is modelled by 6 periodic cells, with no surface, which were chosen from 8 for a low energy, a wide gap and few dangling bonds. First the learned potential PET-MAD-S 1.6 quenched them from the melt at about 70 K/ps, with springs to keep hot anions from pairing. r²SCAN then aged each by keeping whichever of over 100 local disturbances lowered it, and r²SCAN+rVV10 relaxed it to zero stress. Plain r²SCAN then relaxed its atoms once more. Each site is a random Al atom of a cell. The film only relaxes about the defect, and isn't melted or annealed with it, so an impurity that was there during growth may be bonded otherwise. Our plane-wave PAW DFT code relaxed each charge at fixed volume and spin, first in r²SCAN (500 eV) from distorted starts and from the neighbouring charges' structures, and then in HSE06 (450 eV) from the best of those, at the k-point (¼, ¼, ¼), with Γ too for the band edges. Spin–orbit coupling and zero-point motion are left out. Charged cells have Kumagai and Oba's correction, and vertical levels that of Gake et al., both in our own code, with the film's dielectric constants from perturbation theory in r²SCAN, at Γ in one to three of its cells.", "known_error": "In our tests, mostly on vacancies, H and main-group guests in oxides and nitrides, a site's thermodynamic level in HSE06 moved by 0.05 eV in VASP at the same structures (root mean square), by 0.2 in a cell four times as large, and by 0.2 with 60% more starts, which moved a mean of six sites by 0.1. Most hardly moved, and a few by 1 eV or more. Those starts moved HSE06's vertical levels by 0.4 eV, and formation energies in both HSE06 and r²SCAN by 0.2, apart from two sites in Si₃N₄. Where we compared them, HSE06's gaps of such cells lay from about 1.5 eV under measured ones (SiO₂ and AlN) to about 1 over (Nb₂O₅), so whether a level near an edge is in a real film's gap isn't settled.", "check_against_measurements": "In HSE06, eleven vertical levels in amorphous oxides were 0.9 eV from measured absorption, photoemission and detrapping energies (root mean square), which misses our bar of 0.6, though an absorption also has the attraction that these leave out. The error in a change was 1.2 eV, against 2.1 for predicting none. HSE06's thermodynamic levels in two silicate glasses failed against redox potentials in melts: under 80% of pairs were in order, and changes were worse than predicting none. A melt compensates each charge and these cells don't, and the errors follow the defect's charge, by about 1 eV for each unit.", "warnings": ["Some of these results are doubtful; see the notes after them."], "definitions": "A level is the Fermi level at which two relaxed charges are equal in energy, whatever barrier lies between them. A vertical level keeps the atoms of its first charge, and has no attraction between electron and hole. Each method's edges are its own highest filled and lowest empty levels of the same cell with nothing added. They can be tail states, and they and the film's own traps can lie on the miscoordinated atoms that a fast quench leaves. U is the level at which a charge gains an electron less that at which it loses one. It is given only at sites where every carrier is on or beside the defect, and the spin on the La changes in both steps with no bond between anions made or broken, so its mean needn't be the difference of the mean levels. A carrier counts as spread if under about half of it lies in a sphere of 15 atoms' volume. So small a cell can't hold a shallow, hydrogen-like state. A state with no unpaired electron is spin-restricted. Each method has its own state of each charge, which is the lowest that it found, except that one with a spread carrier has to be 0.7 eV lower to count, and one with a carrier trapped elsewhere 0.5 eV. Charges that weren't tried can be lower, as the film itself can trap further carriers. A bond is any contact within 0.45 Å of the covalent radii's sum that no third atom bridges at over 80°. Formation energies have the Fermi level at the method's own valence edge, and exchange atoms with double hcp La and fcc Al. They leave out what the glass itself gained, where undoing the defect shows a gain. If the La held all the change, its formal valence would be the charge plus 3. An atom's spin or share is that in its Voronoi cell.", "charges_tried": ["+1", "0", "−1"], "site": "3 of 6", "place_angstrom": [6.52, 4.99, 7.15], "bonds_of_the_Al_that_was_there_in_r2scan": "O at 1.75, O at 1.81, O at 1.89, O at 1.94, O at 2.03 Å", "the_host_cells_atoms_by_number_of_bonds_in_r2scan": {"Al": {"4": 16, "5": 12}, "O": {"2": 29, "3": 41}, "Si": {"4": 13, "5": 1}}, "structure_before_relaxing_made_from_the_r2scan_host": {"lattice_angstrom": [[10.836, -0.052, -0.068], [-0.042, 11.033, 0.379], [-0.039, 0.373, 11.604]], "positions_angstrom": {"Al1": [4.49, 10.91, 2.69], "Al2": [7.6, 1.71, 7.31], "Al3": [3.92, 1.87, 10.89], "Al4": [9.33, 0.58, 4.63], "Al5": [1.07, 10.72, 7.01], "Al6": [8.08, 1.33, 10.91], "Al7": [3.64, 9.95, 5.71], "Al8": [3.08, 2.95, 3.03], "Al9": [7.51, 7.66, 7.08], "Al10": [2.18, 7.51, 7.16], "Al11": [1.83, 11.22, 3.83], "Al12": [6.96, 8.62, 1.97], "Al13": [2.19, 4.21, 10.55], "Al14": [5.76, 9.87, 7.3], "Al15": [10.49, 7.97, 8.12], "Al16": [3.35, 7.99, 3.95], "Al17": [9.15, 9.67, 6.65], "Al18": [3.69, 4.76, 7.68], "Al19": [0.63, 6.58, 3.05], "Al20": [6.01, 3.89, 3.07], "Al21": [1.27, 1.67, 9.15], "Al22": [0.73, 4.82, 7.98], "Al23": [4.48, 9.98, 11.96], "Al24": [3.67, 1.08, 7.48], "Al25": [9.79, 9.84, 0.86], "Al26": [8.98, 8.54, 3.68], "Al27": [6.01, 0.95, 4.86], "O28": [10.24, 7.44, 3.68], "O29": [5.06, 4.54, 6.18], "O30": [5.78, 8.12, 7.89], "O31": [2.93, 9.26, 12.14], "O32": [4.68, 3.32, 11.36], "O33": [6.28, 11.39, 8.22], "O34": [3.66, 9.77, 3.82], "O35": [6.63, 1.58, 10.04], "O36": [5.32, 7.27, 10.34], "O37": [10.09, 2.98, 1.81], "O38": [1.07, 9.0, 7.48], "O39": [0.77, 4.08, 6.37], "O40": [5.44, 10.29, 5.57], "O41": [0.46, 4.22, 11.29], "O42": [1.55, 10.29, 2.42], "O43": [3.02, 5.22, 11.67], "O44": [6.98, 7.52, 0.69], "O45": [7.69, 6.14, 8.09], "O46": [8.68, 1.22, 3.03], "O47": [7.25, 7.9, 3.64], "O48": [4.18, 0.28, 0.52], "O49": [7.74, 1.16, 5.55], "O50": [2.31, 2.41, 10.42], "O51": [10.23, 0.45, 0.96], "O52": [0.27, 0.42, 9.72], "O53": [9.72, 9.72, 8.47], "O54": [9.01, 9.88, 4.8], "O55": [10.26, 11.16, 6.45], "O56": [3.3, 7.43, 8.5], "O57": [2.97, 8.24, 5.68], "O58": [4.37, 3.88, 2.26], "O59": [5.69, 5.25, 0.71], "O60": [5.45, 10.11, 10.52], "O61": [1.9, 0.93, 7.68], "O62": [3.3, 1.22, 3.03], "O63": [0.28, 3.15, 8.94], "O64": [5.45, 9.47, 1.87], "O65": [0.24, 5.54, 1.71], "O66": [1.48, 5.52, 4.14], "O67": [8.82, 10.72, 10.93], "O68": [1.76, 3.27, 1.99], "O69": [2.75, 5.69, 6.45], "O70": [9.67, 4.9, 9.25], "O71": [4.7, 1.49, 6.03], "O72": [7.65, 5.92, 10.69], "O73": [6.75, 6.55, 5.87], "O74": [0.23, 9.13, 12.43], "O75": [4.26, 1.16, 9.24], "O76": [7.45, 0.59, 0.84], "O77": [3.0, 3.52, 4.79], "O78": [11.04, 1.0, 3.51], "O79": [6.07, 0.63, 3.05], "O80": [3.57, 3.02, 7.27], "O81": [3.94, 10.32, 7.51], "O82": [6.73, 5.32, 3.59], "O83": [9.31, 7.89, 6.76], "O84": [5.51, 2.81, 4.39], "O85": [8.62, 9.25, 2.06], "O86": [2.08, 10.88, 5.56], "O87": [7.45, 9.45, 6.97], "O88": [6.99, 2.94, 2.04], "O89": [8.87, 1.14, 8.38], "O90": [9.55, 7.43, 9.52], "O91": [2.03, 7.73, 2.71], "O92": [0.68, 6.58, 7.8], "O93": [9.08, 2.73, 10.78], "O94": [2.31, 4.74, 8.9], "O95": [7.19, 3.38, 7.35], "O96": [5.13, 5.57, 8.38], "O97": [4.78, 7.05, 3.93], "Si98": [5.76, 0.45, 9.37], "Si99": [4.46, 3.11, 5.73], "Si100": [4.83, 7.16, 8.81], "Si101": [6.31, 6.68, 4.28], "Si102": [10.15, 1.42, 2.19], "Si103": [8.62, 6.16, 9.44], "Si104": [10.14, 3.61, 10.1], "Si105": [9.62, 10.96, 9.47], "Si106": [6.41, 6.71, 11.4], "Si107": [1.71, 8.96, 1.54], "Si108": [1.9, 4.72, 5.42], "Si109": [0.46, 4.01, 1.42], "Si110": [4.44, 4.26, 0.63], "Si111": [7.24, 1.39, 2.17], "La112": [6.52, 4.99, 7.15]}}, "gap_in_hse06_ev": 5.9, "gap_in_r2scan_ev": 4.75, "levels": [{"charges": "+1/0", "above_valence_edge_in_hse06_ev": 0.45, "below_conduction_edge_in_hse06_ev": 5.45, "above_valence_edge_in_r2scan_ev": -0.23, "notes_on_hse06": ["Here the spin changes on the atoms beside the La, and hardly on the La itself."]}, {"charges": "0/−1", "above_valence_edge_in_hse06_ev": 5.42, "below_conduction_edge_in_hse06_ev": 0.48, "above_valence_edge_in_r2scan_ev": 4.38, "notes_on_hse06": ["Here a carrier lies mainly on the film's atoms beyond the defect's first neighbours at charge −1, in a trap that the film has anyway or that the defect made."]}], "vertical_levels": [{"from_charge": "+1", "to_charge": "0", "above_valence_edge_in_hse06_ev": 3.1, "below_conduction_edge_in_hse06_ev": 2.81}], "states_in_hse06": [{"charge": "+1", "unpaired_electrons": 1, "carriers": "on or beside the defect", "lowest_of_the_charges_tried_at_fermi_levels": "below 0.45 eV", "formation_energy_in_r2scan_ev": -1.27, "correction_included_in_hse06_ev": 0.58, "bonds_of_the_added_La": "O at 2.34, O at 2.35, O at 2.42, O at 2.63, O at 2.63, O at 3.13 Å", "atoms_with_most_spin": [{"atom": "O29", "spin": 0.68, "from_the_added_atom_angstrom": 2.6, "bonds": "Si at 1.75, Al at 2.06, La at 2.63 Å"}, {"atom": "O84", "spin": 0.22, "from_the_added_atom_angstrom": 3.5, "bonds": "Si at 1.62, Al at 1.75 Å"}, {"atom": "O96", "spin": 0.1, "from_the_added_atom_angstrom": 3.9, "bonds": "Si at 1.61, Al at 1.72 Å"}], "other_minima": [{"uncorrected_energy_over_this_in_hse06_ev": -0.11, "unpaired_electrons": 1, "carriers": "some trapped elsewhere in the film"}], "unpaired_electrons_tried_in_either_method": [1], "starts": {"HSE06": 3, "r²SCAN": 13}, "largest_force_ev_per_angstrom": 0.031, "relaxed_positions_of_atoms_that_moved_over_0.15_angstrom": {"Al2": [7.59, 1.28, 7.19], "Al4": [9.49, 0.44, 4.53], "Al5": [1.13, 10.87, 7.04], "Al8": [2.92, 2.91, 2.94], "Al9": [7.47, 7.78, 7.23], "Al10": [2.18, 7.86, 7.41], "Al12": [6.93, 8.73, 1.86], "Al14": [5.69, 9.75, 7.38], "Al16": [3.07, 7.74, 4.05], "Al18": [3.85, 4.65, 7.69], "Al20": [5.86, 4.13, 3.16], "Al21": [1.32, 1.78, 9.04], "Al22": [1.1, 5.0, 7.68], "Al24": [3.87, 1.07, 7.45], "Al27": [6.2, 0.4, 4.86], "O28": [10.01, 7.21, 3.57], "O29": [5.42, 4.76, 6.36], "O30": [5.82, 8.11, 8.06], "O33": [6.25, 11.24, 8.31], "O34": [3.5, 9.72, 3.83], "O36": [5.25, 7.28, 10.49], "O38": [1.05, 9.2, 7.67], "O39": [0.29, 4.59, 6.09], "O40": [5.41, 9.91, 5.59], "O41": [0.45, 4.34, 11.15], "O42": [1.56, 10.38, 2.27], "O47": [7.15, 8.05, 3.5], "O49": [7.84, 0.84, 5.44], "O52": [0.34, 0.46, 9.47], "O54": [9.13, 9.74, 4.78], "O56": [3.34, 7.63, 8.63], "O57": [2.9, 8.19, 5.81], "O60": [5.56, 10.11, 10.66], "O61": [2.06, 1.15, 7.56], "O63": [0.34, 3.26, 8.77], "O65": [0.45, 5.39, 1.82], "O66": [1.76, 6.15, 4.29], "O68": [1.85, 3.05, 1.57], "O69": [2.62, 5.13, 6.5], "O70": [9.42, 4.8, 9.14], "O71": [5.16, 1.35, 5.96], "O73": [6.88, 6.99, 5.76], "O76": [7.39, 0.86, 0.88], "O77": [2.14, 3.52, 4.35], "O80": [4.21, 2.92, 7.38], "O82": [6.79, 5.45, 3.83], "O84": [5.3, 3.37, 4.63], "O88": [6.97, 3.04, 2.43], "O90": [9.64, 7.33, 9.63], "O91": [1.91, 7.84, 2.61], "O92": [0.83, 6.74, 7.87], "O93": [9.27, 2.67, 10.68], "O94": [2.43, 4.66, 8.85], "O95": [7.0, 2.92, 6.84], "O96": [5.0, 5.58, 8.56], "Si99": [5.43, 3.02, 6.21], "Si101": [6.24, 6.93, 4.27], "Si104": [10.19, 3.66, 9.93], "Si108": [1.68, 4.79, 5.19], "Si109": [0.54, 3.92, 1.28], "Si111": [7.23, 1.5, 2.3], "La112": [8.03, 4.98, 6.1]}}, {"charge": "0", "unpaired_electrons": 0, "lowest_of_the_charges_tried_at_fermi_levels": "above 0.45 eV and below 5.42 eV", "formation_energy_in_r2scan_ev": -1.5, "bonds_of_the_added_La": "O at 2.35, O at 2.35, O at 2.37, O at 2.37, O at 2.58, O at 3.00 Å", "unpaired_electrons_tried_in_either_method": [0], "starts": {"HSE06": 2, "r²SCAN": 10}, "largest_force_ev_per_angstrom": 0.007, "relaxed_positions_of_atoms_that_moved_over_0.15_angstrom": {"Al2": [7.59, 1.23, 7.28], "Al5": [1.08, 10.92, 7.02], "Al9": [7.45, 7.77, 7.22], "Al10": [2.23, 8.01, 7.45], "Al16": [3.08, 7.8, 4.08], "Al18": [3.99, 4.71, 7.71], "Al20": [6.0, 3.9, 3.23], "Al22": [1.25, 5.17, 7.65], "O28": [10.06, 7.25, 3.62], "O29": [5.3, 4.61, 6.3], "O30": [5.79, 8.16, 8.04], "O32": [4.77, 3.2, 11.52], "O33": [6.22, 11.21, 8.31], "O34": [3.48, 9.72, 3.83], "O36": [5.27, 7.43, 10.54], "O38": [1.02, 9.28, 7.66], "O39": [0.54, 4.55, 6.13], "O42": [1.55, 10.41, 2.28], "O49": [7.8, 0.92, 5.5], "O52": [0.35, 0.36, 9.58], "O53": [9.57, 9.67, 8.54], "O54": [9.12, 9.76, 4.79], "O56": [3.32, 7.77, 8.73], "O57": [2.93, 8.27, 5.83], "O60": [5.58, 10.09, 10.7], "O61": [1.99, 1.14, 7.62], "O65": [0.46, 5.41, 1.87], "O66": [1.85, 6.17, 4.3], "O68": [1.82, 3.06, 1.73], "O69": [2.78, 5.36, 6.56], "O70": [9.42, 4.8, 9.21], "O73": [6.77, 6.96, 5.79], "O75": [4.24, 1.0, 9.36], "O77": [2.5, 3.59, 4.5], "O80": [4.16, 2.93, 7.57], "O82": [6.69, 5.37, 3.87], "O84": [6.01, 2.85, 4.67], "O88": [7.02, 3.02, 2.17], "O90": [9.66, 7.33, 9.62], "O91": [1.91, 7.87, 2.64], "O92": [0.88, 6.85, 7.86], "O95": [6.84, 2.8, 7.12], "O96": [4.97, 5.69, 8.7], "Si99": [5.35, 2.98, 6.31], "Si100": [4.79, 7.24, 9.01], "Si101": [6.2, 6.88, 4.27], "Si108": [1.9, 4.85, 5.26], "La112": [7.66, 4.83, 6.21]}}, {"charge": "−1", "unpaired_electrons": 1, "carriers": "some trapped elsewhere in the film", "lowest_of_the_charges_tried_at_fermi_levels": "above 5.42 eV", "formation_energy_in_r2scan_ev": 2.88, "correction_included_in_hse06_ev": -0.1, "bonds_of_the_added_La": "O at 2.37, O at 2.39, O at 2.43, O at 2.46, O at 2.60, O at 2.92 Å", "atoms_with_most_spin": [{"atom": "Al4", "spin": 0.34, "from_the_added_atom_angstrom": 4.5, "bonds": "O at 1.81, O at 1.89, O at 1.89, O at 1.90, O at 2.11 Å"}, {"atom": "La112", "spin": 0.21}], "unpaired_electrons_tried_in_either_method": [1], "starts": {"HSE06": 2, "r²SCAN": 12}, "largest_force_ev_per_angstrom": 0.017, "relaxed_positions_of_atoms_that_moved_over_0.15_angstrom": {"Al2": [7.58, 1.25, 7.29], "Al4": [9.38, 0.74, 4.68], "Al5": [1.07, 10.94, 7.01], "Al10": [2.25, 8.04, 7.46], "Al16": [3.11, 7.81, 4.06], "Al18": [4.01, 4.7, 7.68], "Al22": [1.27, 5.23, 7.63], "Al27": [6.04, 0.81, 4.82], "O28": [10.11, 7.37, 3.62], "O29": [5.29, 4.6, 6.27], "O32": [4.78, 3.17, 11.51], "O33": [6.23, 11.17, 8.29], "O34": [3.49, 9.71, 3.82], "O36": [5.29, 7.42, 10.53], "O38": [1.04, 9.31, 7.68], "O39": [0.57, 4.6, 6.13], "O42": [1.59, 10.41, 2.25], "O43": [3.11, 5.1, 11.64], "O44": [7.06, 7.43, 0.79], "O45": [7.82, 6.19, 8.01], "O49": [7.7, 0.83, 5.56], "O52": [0.34, 0.31, 9.58], "O53": [9.53, 9.68, 8.51], "O56": [3.34, 7.76, 8.73], "O60": [5.59, 10.06, 10.69], "O61": [1.99, 1.13, 7.63], "O65": [0.42, 5.43, 1.89], "O66": [1.86, 6.18, 4.28], "O68": [1.82, 3.1, 1.76], "O69": [2.81, 5.41, 6.55], "O70": [9.5, 4.81, 9.23], "O73": [6.83, 6.89, 5.74], "O75": [4.24, 0.96, 9.34], "O77": [2.56, 3.61, 4.51], "O80": [4.14, 2.92, 7.57], "O82": [6.7, 5.35, 3.8], "O84": [6.01, 2.83, 4.66], "O91": [1.93, 7.87, 2.61], "O92": [0.9, 6.9, 7.85], "O95": [6.8, 2.8, 7.14], "O96": [4.96, 5.66, 8.72], "Si99": [5.33, 2.97, 6.3], "Si100": [4.81, 7.21, 8.99], "Si101": [6.24, 6.86, 4.24], "Si108": [1.93, 4.87, 5.26], "La112": [7.74, 4.7, 6.1]}}], "notes_on_the_results": {"warnings": ["HSE06 often shares a hole between two O in silica, as at five of our six sites of Al there, where spin resonance finds it on one."]}}